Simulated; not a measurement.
{"formula": "CaMnZr2N4", "space_group": "Cmcm", "property": "orbital make-up of the electronic states", "method": {"name": "r²SCAN, with Löwdin's projections of the states", "program": "our DFT code", "known_error": "In our tests on 61 crystals, our DFT code and VASP agreed within 0.05 eV on a centre and 1 point on a share nine times in ten, but another choice of orbitals often changes a share by 10 to 60% of itself, and typically moves a centre by 0.1 eV, or by 0.3 for an early metal's d and 0.7 for a metal's p."}, "notes": ["Our DFT code projects the states on free atoms' orbitals, made orthogonal by Löwdin's method, and our own script averages over energy, so counts and shares are approximate.", "A shell's centre is the mean energy of the middle 80% of its filled states, over all its element's atoms, and its marks are the means around their 10% and 90% points. Its count includes its share of the bonds, so a formally empty shell has one too.", "What a shell has below the lowest energy that is counted, as in the 2s bands of N, O and F, is left out, so its count can be short.", "Energies are from the Fermi level, and states are counted down to −12 eV. A shell may have gaps between its marks, so its centre is a mean and needn't be a level. Weight in a distant band can pull a mark far out, and the centre too.", "Densities of states are of both spins, and are converged to about 5%, except beside narrow peaks and in dips. Those at the Fermi level are averaged over about 0.1 eV, so beside a steep edge they take in its tail.", "The rest of the states lies in shells that aren't named, such as most elements' outer s, or in no orbital, as between the atoms. Most metals' empty p shells aren't projected on, so their neighbours' counts and shares take in part of that weight.", "The empty d shell of Ca is projected on for the shares, and not for the counts.", "The d shell of Ca is wide enough to take in part of the neighbours' states, so its weight at the Fermi level can be too high.", "The remaining notes are on the crystal's structure and ground state.", "r²SCAN can give a metal moments that are too large, or that the real one lacks, and can choose the wrong order."], "caution": "The crystal's structure or ground state is in some doubt; see the notes after the results.", "values": {"filled_shells": {"Mn 3d": {"electrons_per_atom": 5.3, "centre_eV": -2.9, "lower_mark_eV": -5.3, "upper_mark_eV": -0.5}, "Zr 4d": {"electrons_per_atom": 2.2, "centre_eV": -4.04, "lower_mark_eV": -5.6, "upper_mark_eV": -1.6}, "N 2p": {"electrons_per_atom": 4.3, "centre_eV": -3.83, "lower_mark_eV": -5.4, "upper_mark_eV": -1.6}}, "states_at_the_fermi_level_per_eV_per_atom": 0.12, "mean_states_per_eV_per_atom_in_ranges_from_the_fermi_level": {"−1.5 to 0 eV": 0.36, "−0.3 to 0 eV": 0.25, "0 to 0.3 eV": 0.078, "0 to 1.5 eV": 0.2}, "shares_at_the_fermi_level_percent": {"Mn 3d": 35, "N 2p": 34, "Zr 4d": 21, "Ca 3d": 4, "the rest": 5}, "states_at_the_fermi_level_per_eV_per_atom_of_its_element": {"Ca 3d": 0.044, "Mn 3d": 0.35, "Zr 4d": 0.1, "N 2p": 0.083}}, "structure": {"cell": {"a": 3.261, "b": 11.048, "c": 11.399}, "sites": [["Ca", "4c", 0, 0.1014, 0.25], ["Mn", "4c", 0, 0.8363, 0.25], ["Zr", "8f", 0, 0.367, 0.0476], ["N", "4a", 0, 0, 0], ["N", "4c", 0, 0.4358, 0.25], ["N", "8f", 0, 0.2615, 0.6075]], "relaxed_in": "r²SCAN", "starting_structure": "a calculated one from the Alexandria database"}, "ground_state": {"method": "r²SCAN", "program": "our DFT code", "energy_above_hull_meV_per_atom": 72, "magnetic_order": "antiferromagnetic"}, "notes_on_the_results": {"notes": ["Within 1.5 eV of the Fermi level the density of states, per eV and atom and averaged over about 0.1 eV, is highest (0.63) at −1.45 eV. It stays above half of that from −1.63 to −1.27 eV, which reaches beyond those 1.5 eV. Within 1.5 eV of the Fermi level it is lowest (0.072) at +0.15 eV.", "The remaining notes are on the crystal's structure and ground state.", "The ground state's bands, in r²SCAN, touch or overlap only slightly, and that functional can close a real gap."]}, "run_times": {"this_property": ["Our DFT code, r²SCAN single point with density of states, 2 runs (32 atoms, 126 k-points, 792-point k-mesh for the density of states, spin-polarised): 3.4 to 4.4 min each on 16 vCPUs (AMD EPYC).", "Of these, the runs added for the analysis of the shells (methods run: r²SCAN) used 55 vCPU-minutes.", "Of these, the runs added for the analysis of the Fermi level (methods run: r²SCAN) used 70 vCPU-minutes.", "A calculation may also rest on runs that weren't added for it."]}}